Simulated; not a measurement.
{"material": "amorphous Si₀.₇Sr₀.₃O₁.₇ on 4H-SiC", "family": "amorphous insulators on GaN and silicon carbide", "design": {"channel": "4H-SiC", "host": "Si", "guest": "Sr", "share": 0.3, "nitrogen": 0}, "what": "one periodic stack of amorphous Si₀.₇Sr₀.₃O₁.₇ and 4H-SiC(0001), with two interfaces", "formula": "Sr12C120H24O80Si148", "method": "Quenched from the melt with the learned potential PET-MAD, and partly relaxed in r²SCAN with the channel's inner planes held. The barriers use this stack's line-up, HSE06 edges for the channel, and dielectric-dependent PBE0 edges for the vibrating glass. The channel is two mirrored halves, whose backs are capped with hydrogen and face each other across a gap.", "check_against_measurements": {"summary": "Barriers for holes were compared with 18 photoemission values from three groups, mostly of simple oxides on GaN. A change of insulator within one group's values was 0.63 eV off, against 1.03 eV for predicting no change, but among the metal oxides alone it was hardly better than predicting no change. Barriers for electrons failed the same check (1.6 eV off, no better than no change), and oxynitrides, the interface's own dipole and the other properties are unchecked.", "properties": {"barrier for holes": {"bar": "missed, with an error in a change of 0.63 eV, where 0.5 was allowed and predicting no change gives 1.03", "least_change_taken_as_resolved": "0.65 eV"}}, "failed": {"barrier for electrons": "an error in a change of 1.63 eV, against a bar of 0.50 and 1.60 for predicting no change"}}, "known_limit": "Against 12 measured cases on GaN and SiC, ten of this method's conduction edges were within about 0.8 eV, as often high as low. MgO's was about 3 eV too low, and that of an oxide of Al and Ti 1.5 eV too high. So a change in the barrier for electrons between insulators was no better than predicting none.", "caveats": ["By our own rule, a cell is partly crystallised if its cations' strongest Bragg peak is over half a perfect crystal's. Glassy ones have 0.15 to 0.4 of it, and some lie between.", "The hybrid's gaps of these glasses can miss those of real films by about 2 eV either way. Silica's is 9.9 eV against a measured 8.9 (Afanas'ev and Stesmans, 2000), and MgO's barriers on GaN are 2.3 eV for holes and 0.1 for electrons, against a measured 1.2 and 2.8 (Supardan and colleagues, 2019)."], "against_photoemission": "This very pair wasn't compared. In the check's SiO₂ on 4H-SiC, the insulator's conduction edge over the channel's valence edge is 0.13 eV above one group's measured value, and the barrier for holes is 0.88 eV above one group's measured value. This design may miss by another amount.", "quench_ps": 13.8, "partly_crystallised": false, "strongest_bragg_peak_of_the_cations": 0.209, "barriers_ev": {"electrons": 2.19, "holes": 2.597}, "r2scan_gap_at_one_k_point_ev": 3.075, "largest_force_left_ev_angstrom": 0.095, "structure_from_learned_potential": {"lattice_angstrom": [[9.228, 5.328, 0.0], [-9.228, 5.328, 0.0], [0.0, 0.0, 47.313]], "sites_fractional": [["Si", 0.9977, 0.4992, 0.5808], ["Si", 0.1627, 0.8335, 0.5815], ["Si", 0.9992, 0.9993, 0.5776], ["Si", 0.1663, 0.3357, 0.5779], ["Si", 0.3314, 0.6673, 0.5787], ["Si", 0.3355, 0.1694, 0.5793], ["Si", 0.4988, 0.5031, 0.5789], ["Si", 0.6675, 0.8365, 0.5785], ["Si", 0.5007, 0.0059, 0.5797], ["Si", 0.6692, 0.3389, 0.5789], ["Si", 0.833, 0.67, 0.5803], ["Si", 0.8368, 0.1671, 0.5788], ["C", 0.1657, 0.6688, 0.5671], ["C", 0.3319, 0.0004, 0.5668], ["C", 0.1683, 0.1682, 0.5665], ["C", 0.3331, 0.5022, 0.5648], ["C", 0.4992, 0.8371, 0.5672], ["C", 0.5006, 0.3367, 0.566], ["C", 0.6644, 0.6686, 0.5662], ["C", 0.8329, 0.0003, 0.5645], ["C", 0.669, 0.1696, 0.5665], ["C", 0.8335, 0.5027, 0.5662], ["C", 0.001, 0.8344, 0.5659], ["C", 0.9998, 0.3335, 0.5657], ["Si", 0.166, 0.6672, 0.5267], ["Si", 0.3326, 0.9995, 0.5264], ["Si", 0.1672, 0.1668, 0.526], ["Si", 0.3333, 0.5004, 0.5255], ["Si", 0.4997, 0.8342, 0.5262], ["Si", 0.5002, 0.3343, 0.526], ["Si", 0.6664, 0.6669, 0.5261], ["Si", 0.8332, 0.9998, 0.5253], ["Si", 0.6673, 0.1673, 0.5261], ["Si", 0.8333, 0.5005, 0.5264], ["Si", 0.0003, 0.833, 0.5262], ["Si", 0.9997, 0.3334, 0.526], ["C", 0.1667, 0.5, 0.5128], ["C", 0.3333, 0.8333, 0.5128], ["C", 0.1667, 1.0, 0.5128], ["C", 0.3333, 0.3333, 0.5128], ["C", 0.5, 0.6667, 0.5128], ["C", 0.5, 0.1667, 0.5128], ["C", 0.6667, 0.5, 0.5128], ["C", 0.8333, 0.8333, 0.5128], ["C", 0.6667, 1.0, 0.5128], ["C", 0.8333, 0.3333, 0.5128], ["C", 0.0, 0.6667, 0.5128], ["C", 0.0, 0.1667, 0.5128], ["Si", 0.1667, 0.5, 0.4728], ["Si", 0.3333, 0.8333, 0.4728], ["Si", 0.1667, 1.0, 0.4728], ["Si", 0.3333, 0.3333, 0.4728], ["Si", 0.5, 0.6667, 0.4728], ["Si", 0.5, 0.1667, 0.4728], ["Si", 0.6667, 0.5, 0.4728], ["Si", 0.8333, 0.8333, 0.4728], ["Si", 0.6667, 1.0, 0.4728], ["Si", 0.8333, 0.3333, 0.4728], ["Si", 0.0, 0.6667, 0.4728], ["Si", 0.0, 0.1667, 0.4728], ["C", 0.1667, 0.6667, 0.4594], ["C", 0.3333, 0.0, 0.4594], ["C", 0.1667, 0.1667, 0.4594], ["C", 0.3333, 0.5, 0.4594], ["C", 0.5, 0.8333, 0.4594], ["C", 0.5, 0.3333, 0.4594], ["C", 0.6667, 0.6667, 0.4594], ["C", 0.8333, 0.0, 0.4594], ["C", 0.6667, 0.1667, 0.4594], ["C", 0.8333, 0.5, 0.4594], ["C", 0.0, 0.8333, 0.4594], ["C", 0.0, 0.3333, 0.4594], ["Si", 0.1667, 0.6667, 0.4195], ["Si", 0.3333, 0.0, 0.4195], ["Si", 0.1667, 0.1667, 0.4195], ["Si", 0.3333, 0.5, 0.4195], ["Si", 0.5, 0.8333, 0.4195], ["Si", 0.5, 0.3333, 0.4195], ["Si", 0.6667, 0.6667, 0.4195], ["Si", 0.8333, 0.0, 0.4195], ["Si", 0.6667, 0.1667, 0.4195], ["Si", 0.8333, 0.5, 0.4195], ["Si", 0.0, 0.8333, 0.4195], ["Si", 0.0, 0.3333, 0.4195], ["C", 1.0, 0.5, 0.4064], ["C", 0.1667, 0.8333, 0.4064], ["C", 0.0, 0.0, 0.4064], ["C", 0.1667, 0.3333, 0.4064], ["C", 0.3333, 0.6667, 0.4064], ["C", 0.3333, 0.1667, 0.4064], ["C", 0.5, 0.5, 0.4064], ["C", 0.6667, 0.8333, 0.4064], ["C", 0.5, 1.0, 0.4064], ["C", 0.6667, 0.3333, 0.4064], ["C", 0.8333, 0.6667, 0.4064], ["C", 0.8333, 0.1667, 0.4064], ["Si", 1.0, 0.5, 0.3663], ["Si", 0.1667, 0.8333, 0.3663], ["Si", 0.0, 0.0, 0.3663], ["Si", 0.1667, 0.3333, 0.3663], ["Si", 0.3333, 0.6667, 0.3663], ["Si", 0.3333, 0.1667, 0.3663], ["Si", 0.5, 0.5, 0.3663], ["Si", 0.6667, 0.8333, 0.3663], ["Si", 0.5, 1.0, 0.3663], ["Si", 0.6667, 0.3333, 0.3663], ["Si", 0.8333, 0.6667, 0.3663], ["Si", 0.8333, 0.1667, 0.3663], ["C", 0.1667, 0.6667, 0.353], ["C", 0.3333, 0.0, 0.353], ["C", 0.1667, 0.1667, 0.353], ["C", 0.3333, 0.5, 0.353], ["C", 0.5, 0.8333, 0.353], ["C", 0.5, 0.3333, 0.353], ["C", 0.6667, 0.6667, 0.353], ["C", 0.8333, 0.0, 0.353], ["C", 0.6667, 0.1667, 0.353], ["C", 0.8333, 0.5, 0.353], ["C", 0.0, 0.8333, 0.353], ["C", 0.0, 0.3333, 0.353], ["H", 0.1667, 0.6667, 0.3304], ["H", 0.3333, 0.0, 0.3304], ["H", 0.1667, 0.1667, 0.3304], ["H", 0.3333, 0.5, 0.3304], ["H", 0.5, 0.8333, 0.3304], ["H", 0.5, 0.3333, 0.3304], ["H", 0.6667, 0.6667, 0.3304], ["H", 0.8333, 0.0, 0.3304], ["H", 0.6667, 0.1667, 0.3304], ["H", 0.8333, 0.5, 0.3304], ["H", 0.0, 0.8333, 0.3304], ["H", 0.0, 0.3333, 0.3304], ["Si", 0.9984, 0.5017, 0.9992], ["Si", 0.1682, 0.8404, 0.0], ["Si", 0.0036, 0.0059, 0.0024], ["Si", 0.1671, 0.337, 0.0024], ["Si", 0.3352, 0.6683, 0.9998], ["Si", 0.3342, 0.1684, 0.0015], ["Si", 0.4952, 0.5006, 0.0002], ["Si", 0.6684, 0.8342, 0.9983], ["Si", 0.5036, 0.0068, 0.9977], ["Si", 0.6701, 0.3377, 0.001], ["Si", 0.8356, 0.676, 0.999], ["Si", 0.8333, 0.1734, 0.0005], ["C", 0.1668, 0.6701, 0.0112], ["C", 0.3356, 0.0025, 0.0136], ["C", 0.1695, 0.1715, 0.0149], ["C", 0.3337, 0.5035, 0.015], ["C", 0.5025, 0.8368, 0.0115], ["C", 0.5012, 0.3362, 0.0125], ["C", 0.6653, 0.6675, 0.0124], ["C", 0.8331, 0.0035, 0.0122], ["C", 0.6676, 0.1707, 0.0141], ["C", 0.8355, 0.5076, 0.0128], ["C", 0.001, 0.8369, 0.0141], ["C", 0.0, 0.3372, 0.0139], ["Si", 0.1666, 0.6672, 0.0526], ["Si", 0.334, 0.0002, 0.0532], ["Si", 0.1673, 0.1674, 0.0541], ["Si", 0.3338, 0.501, 0.054], ["Si", 0.5007, 0.834, 0.0524], ["Si", 0.5002, 0.3337, 0.0532], ["Si", 0.6662, 0.6668, 0.0529], ["Si", 0.8325, 0.0004, 0.053], ["Si", 0.6665, 0.167, 0.0534], ["Si", 0.834, 0.5017, 0.053], ["Si", 0.0001, 0.8334, 0.0536], ["Si", 0.9996, 0.3341, 0.0536], ["C", 0.1667, 0.5, 0.0664], ["C", 0.3333, 0.8333, 0.0664], ["C", 0.1667, 1.0, 0.0664], ["C", 0.3333, 0.3333, 0.0664], ["C", 0.5, 0.6667, 0.0664], ["C", 0.5, 0.1667, 0.0664], ["C", 0.6667, 0.5, 0.0664], ["C", 0.8333, 0.8333, 0.0664], ["C", 0.6667, 1.0, 0.0664], ["C", 0.8333, 0.3333, 0.0664], ["C", 0.0, 0.6667, 0.0664], ["C", 0.0, 0.1667, 0.0664], ["Si", 0.1667, 0.5, 0.1064], ["Si", 0.3333, 0.8333, 0.1064], ["Si", 0.1667, 1.0, 0.1064], ["Si", 0.3333, 0.3333, 0.1064], ["Si", 0.5, 0.6667, 0.1064], ["Si", 0.5, 0.1667, 0.1064], ["Si", 0.6667, 0.5, 0.1064], ["Si", 0.8333, 0.8333, 0.1064], ["Si", 0.6667, 1.0, 0.1064], ["Si", 0.8333, 0.3333, 0.1064], ["Si", 0.0, 0.6667, 0.1064], ["Si", 0.0, 0.1667, 0.1064], ["C", 0.1667, 0.6667, 0.1198], ["C", 0.3333, 0.0, 0.1198], ["C", 0.1667, 0.1667, 0.1198], ["C", 0.3333, 0.5, 0.1198], ["C", 0.5, 0.8333, 0.1198], ["C", 0.5, 0.3333, 0.1198], ["C", 0.6667, 0.6667, 0.1198], ["C", 0.8333, 0.0, 0.1198], ["C", 0.6667, 0.1667, 0.1198], ["C", 0.8333, 0.5, 0.1198], ["C", 0.0, 0.8333, 0.1198], ["C", 0.0, 0.3333, 0.1198], ["Si", 0.1667, 0.6667, 0.1597], ["Si", 0.3333, 0.0, 0.1597], ["Si", 0.1667, 0.1667, 0.1597], ["Si", 0.3333, 0.5, 0.1597], ["Si", 0.5, 0.8333, 0.1597], ["Si", 0.5, 0.3333, 0.1597], ["Si", 0.6667, 0.6667, 0.1597], ["Si", 0.8333, 0.0, 0.1597], ["Si", 0.6667, 0.1667, 0.1597], ["Si", 0.8333, 0.5, 0.1597], ["Si", 0.0, 0.8333, 0.1597], ["Si", 0.0, 0.3333, 0.1597], ["C", 1.0, 0.5, 0.1728], ["C", 0.1667, 0.8333, 0.1728], ["C", 0.0, 0.0, 0.1728], ["C", 0.1667, 0.3333, 0.1728], ["C", 0.3333, 0.6667, 0.1728], ["C", 0.3333, 0.1667, 0.1728], ["C", 0.5, 0.5, 0.1728], ["C", 0.6667, 0.8333, 0.1728], ["C", 0.5, 1.0, 0.1728], ["C", 0.6667, 0.3333, 0.1728], ["C", 0.8333, 0.6667, 0.1728], ["C", 0.8333, 0.1667, 0.1728], ["Si", 1.0, 0.5, 0.2129], ["Si", 0.1667, 0.8333, 0.2129], ["Si", 0.0, 0.0, 0.2129], ["Si", 0.1667, 0.3333, 0.2129], ["Si", 0.3333, 0.6667, 0.2129], ["Si", 0.3333, 0.1667, 0.2129], ["Si", 0.5, 0.5, 0.2129], ["Si", 0.6667, 0.8333, 0.2129], ["Si", 0.5, 1.0, 0.2129], ["Si", 0.6667, 0.3333, 0.2129], ["Si", 0.8333, 0.6667, 0.2129], ["Si", 0.8333, 0.1667, 0.2129], ["C", 0.1667, 0.6667, 0.2262], ["C", 0.3333, 0.0, 0.2262], ["C", 0.1667, 0.1667, 0.2262], ["C", 0.3333, 0.5, 0.2262], ["C", 0.5, 0.8333, 0.2262], ["C", 0.5, 0.3333, 0.2262], ["C", 0.6667, 0.6667, 0.2262], ["C", 0.8333, 0.0, 0.2262], ["C", 0.6667, 0.1667, 0.2262], ["C", 0.8333, 0.5, 0.2262], ["C", 0.0, 0.8333, 0.2262], ["C", 0.0, 0.3333, 0.2262], ["H", 0.1667, 0.6667, 0.2488], ["H", 0.3333, 0.0, 0.2488], ["H", 0.1667, 0.1667, 0.2488], ["H", 0.3333, 0.5, 0.2488], ["H", 0.5, 0.8333, 0.2488], ["H", 0.5, 0.3333, 0.2488], ["H", 0.6667, 0.6667, 0.2488], ["H", 0.8333, 0.0, 0.2488], ["H", 0.6667, 0.1667, 0.2488], ["H", 0.8333, 0.5, 0.2488], ["H", 0.0, 0.8333, 0.2488], ["H", 0.0, 0.3333, 0.2488], ["O", 0.1584, 0.8379, 0.6161], ["Sr", 0.7413, 0.5898, 0.6566], ["O", 0.2698, 0.3143, 0.8787], ["O", 0.2881, 0.4693, 0.9206], ["O", 0.9583, 0.4724, 0.7638], ["O", 0.4857, 0.0396, 0.7622], ["O", 0.803, 0.6528, 0.851], ["O", 0.6468, 0.323, 0.6139], ["O", 0.2472, 0.3479, 0.705], ["O", 0.0595, 0.8766, 0.8317], ["O", 0.7424, 0.4103, 0.6889], ["O", 0.6686, 0.6433, 0.9202], ["O", 0.596, 0.1373, 0.71], ["Si", 0.3189, 0.491, 0.9536], ["O", 0.153, 0.1644, 0.7486], ["Sr", 0.7644, 0.3781, 0.8573], ["O", 0.3299, 0.8013, 0.7391], ["O", 0.684, 0.8631, 0.6136], ["Si", 0.5713, 0.3566, 0.785], ["O", 0.0118, 0.2932, 0.7328], ["O", 0.4636, 0.4882, 0.9656], ["Sr", 0.6733, 0.0111, 0.9275], ["O", 0.0635, 0.1335, 0.8246], ["O", 0.5044, 0.0328, 0.6151], ["Si", 0.8408, 0.9975, 0.6249], ["Si", 0.9875, 0.6337, 0.7745], ["Si", 0.3654, 0.4974, 0.6895], ["O", 0.3993, 0.8568, 0.7974], ["O", 0.8275, 0.6783, 0.6133], ["O", 0.4824, 0.0256, 0.9], ["O", 0.5245, 0.5262, 0.6876], ["Si", 0.0207, 0.0419, 0.9068], ["Si", 0.9518, 0.1811, 0.8102], ["O", 0.013, 0.6659, 0.6639], ["Si", 0.0606, 0.4024, 0.7603], ["O", 0.754, 0.1823, 0.6662], ["O", 0.0671, 0.3209, 0.7889], ["Sr", 0.103, 0.8, 0.7121], ["O", 0.6066, 0.5189, 0.7798], ["Si", 0.132, 0.8211, 0.6506], ["O", 0.3173, 0.1545, 0.9663], ["Si", 0.1714, 0.6168, 0.8648], ["O", 0.8347, 0.1978, 0.9659], ["Si", 0.1091, 0.0382, 0.8442], ["O", 0.512, 0.6936, 0.7536], ["O", 0.9835, 0.0014, 0.6121], ["Sr", 0.363, 0.4852, 0.7962], ["Si", 0.4423, 0.8818, 0.8831], ["O", 0.8718, 0.2383, 0.831], ["Si", 0.3685, 0.6694, 0.7387], ["O", 0.4656, 0.9146, 0.8481], ["Si", 0.9535, 0.7024, 0.8365], ["O", 0.3321, 0.6414, 0.9654], ["O", 0.0295, 0.0173, 0.9683], ["Si", 0.3268, 0.499, 0.625], ["O", 0.2943, 0.4921, 0.6583], ["O", 0.2688, 0.635, 0.8363], ["O", 0.0408, 0.2063, 0.9094], ["O", 0.6268, 0.3078, 0.8115], ["Si", 0.7657, 0.7643, 0.9414], ["O", 0.9745, 0.4796, 0.9645], ["O", 0.021, 0.0047, 0.874], ["O", 0.8376, 0.9669, 0.6583], ["Sr", 0.7328, 0.7824, 0.7882], ["Si", 0.388, 0.2972, 0.8584], ["O", 0.0781, 0.9364, 0.6636], ["Si", 0.1742, 0.3609, 0.8967], ["O", 0.3387, 0.6506, 0.6137], ["O", 0.0155, 0.0874, 0.6998], ["O", 0.845, 0.1457, 0.6137], ["O", 0.1199, 0.4593, 0.8797], ["O", 0.1608, 0.0391, 0.9212], ["Si", 0.1057, 0.2212, 0.7207], ["O", 0.8732, 0.9198, 0.9226], ["O", 0.6855, 0.8307, 0.9634], ["Sr", 0.5169, 0.9173, 0.6625], ["O", 0.5248, 0.3243, 0.8774], ["Si", 0.5293, 0.1623, 0.7383], ["O", 0.5147, 0.1885, 0.661], ["O", 0.3588, 0.1742, 0.6142], ["O", 0.7855, 0.306, 0.919], ["O", 0.2303, 0.5258, 0.7543], ["Sr", 0.9815, 0.415, 0.6587], ["Si", 0.829, 0.339, 0.9511], ["Sr", 0.5073, 0.2302, 0.9242], ["O", 0.167, 0.8681, 0.9654], ["O", 0.3584, 0.633, 0.7047], ["Si", 0.6627, 0.2419, 0.6816], ["O", 0.1857, 0.3549, 0.6126], ["Si", 0.945, 0.9415, 0.6799], ["O", 0.3823, 0.1654, 0.7289], ["Sr", 0.5918, 0.6346, 0.8723], ["O", 0.6299, 0.3164, 0.7546], ["O", 0.8567, 0.7938, 0.6971], ["Sr", 0.685, 0.5589, 0.7275], ["Sr", 0.6363, 0.0908, 0.8065], ["O", 0.2808, 0.8683, 0.6674], ["O", 0.1793, 0.3509, 0.968], ["O", 0.0272, 0.6209, 0.8548], ["Si", 0.3153, 0.8769, 0.7697], ["O", 0.9162, 0.6248, 0.8053], ["O", 0.9209, 0.6932, 0.7513], ["Si", 0.5039, 0.1808, 0.6271], ["O", 0.1591, 0.7277, 0.7787], ["O", 0.284, 0.1275, 0.8476], ["Si", 0.4173, 0.7814, 0.8258], ["O", 0.515, 0.0216, 0.9644], ["O", 0.2687, 0.752, 0.8851], ["Si", 0.1675, 0.0131, 0.9545], ["O", 0.4759, 0.5028, 0.6144], ["O", 0.3866, 0.2554, 0.7812], ["O", 0.4383, 0.4246, 0.8362], ["O", 0.5452, 0.8196, 0.8921], ["O", 0.2261, 0.971, 0.7655], ["O", 0.9926, 0.4863, 0.6138], ["O", 0.6884, 0.3431, 0.9664], ["Si", 0.2846, 0.1393, 0.7573], ["O", 0.5373, 0.7367, 0.8205], ["O", 0.8426, 0.7065, 0.9647], ["O", 0.8321, 0.0448, 0.7922]]}, "structure_after_r2scan": {"lattice_angstrom": [[9.228, 5.328, 0.0], [-9.228, 5.328, 0.0], [0.0, 0.0, 47.313]], "sites_fractional": [["Si", 0.9963, 0.4963, 0.5804], ["Si", 0.1629, 0.8296, 0.5809], ["Si", 1.0, 0.9969, 0.5774], ["Si", 0.1661, 0.3337, 0.5778], ["Si", 0.332, 0.6643, 0.579], ["Si", 0.3349, 0.1663, 0.5792], ["Si", 0.4994, 0.5001, 0.5784], ["Si", 0.6681, 0.8352, 0.5786], ["Si", 0.4998, 0.0031, 0.5792], ["Si", 0.6684, 0.3354, 0.579], ["Si", 0.8328, 0.6679, 0.5804], ["Si", 0.8384, 0.1651, 0.5789], ["C", 0.1661, 0.6654, 0.5671], ["C", 0.3313, 0.9979, 0.5665], ["C", 0.1683, 0.1665, 0.5665], ["C", 0.3334, 0.5, 0.5648], ["C", 0.499, 0.8345, 0.5674], ["C", 0.5005, 0.3339, 0.5659], ["C", 0.6646, 0.6673, 0.5662], ["C", 0.8334, 0.9984, 0.5644], ["C", 0.6697, 0.1673, 0.5667], ["C", 0.8323, 0.5004, 0.5662], ["C", 0.0011, 0.832, 0.5658], ["C", 0.0, 0.3318, 0.5655], ["Si", 0.1663, 0.6664, 0.5267], ["Si", 0.3323, 0.9991, 0.5263], ["Si", 0.1672, 0.1665, 0.526], ["Si", 0.3332, 0.5002, 0.5255], ["Si", 0.4995, 0.8336, 0.5263], ["Si", 0.5003, 0.3338, 0.526], ["Si", 0.6664, 0.6667, 0.5262], ["Si", 0.8332, 0.9995, 0.5254], ["Si", 0.6677, 0.167, 0.5262], ["Si", 0.833, 0.5, 0.5264], ["Si", 0.0003, 0.8325, 0.5262], ["Si", 0.9997, 0.333, 0.5259], ["C", 0.1667, 0.5, 0.5128], ["C", 0.3333, 0.8333, 0.5128], ["C", 0.1667, 1.0, 0.5128], ["C", 0.3333, 0.3333, 0.5128], ["C", 0.5, 0.6667, 0.5128], ["C", 0.5, 0.1667, 0.5128], ["C", 0.6667, 0.5, 0.5128], ["C", 0.8333, 0.8333, 0.5128], ["C", 0.6667, 1.0, 0.5128], ["C", 0.8333, 0.3333, 0.5128], ["C", 0.0, 0.6667, 0.5128], ["C", 0.0, 0.1667, 0.5128], ["Si", 0.1667, 0.5, 0.4728], ["Si", 0.3333, 0.8333, 0.4728], ["Si", 0.1667, 1.0, 0.4728], ["Si", 0.3333, 0.3333, 0.4728], ["Si", 0.5, 0.6667, 0.4728], ["Si", 0.5, 0.1667, 0.4728], ["Si", 0.6667, 0.5, 0.4728], ["Si", 0.8333, 0.8333, 0.4728], ["Si", 0.6667, 1.0, 0.4728], ["Si", 0.8333, 0.3333, 0.4728], ["Si", 0.0, 0.6667, 0.4728], ["Si", 0.0, 0.1667, 0.4728], ["C", 0.1667, 0.6667, 0.4594], ["C", 0.3333, 0.0, 0.4594], ["C", 0.1667, 0.1667, 0.4594], ["C", 0.3333, 0.5, 0.4594], ["C", 0.5, 0.8333, 0.4594], ["C", 0.5, 0.3333, 0.4594], ["C", 0.6667, 0.6667, 0.4594], ["C", 0.8333, 0.0, 0.4594], ["C", 0.6667, 0.1667, 0.4594], ["C", 0.8333, 0.5, 0.4594], ["C", 0.0, 0.8333, 0.4594], ["C", 0.0, 0.3333, 0.4594], ["Si", 0.1667, 0.6667, 0.4195], ["Si", 0.3333, 0.0, 0.4195], ["Si", 0.1667, 0.1667, 0.4195], ["Si", 0.3333, 0.5, 0.4195], ["Si", 0.5, 0.8333, 0.4195], ["Si", 0.5, 0.3333, 0.4195], ["Si", 0.6667, 0.6667, 0.4195], ["Si", 0.8333, 0.0, 0.4195], ["Si", 0.6667, 0.1667, 0.4195], ["Si", 0.8333, 0.5, 0.4195], ["Si", 0.0, 0.8333, 0.4195], ["Si", 0.0, 0.3333, 0.4195], ["C", 1.0, 0.5, 0.4064], ["C", 0.1667, 0.8333, 0.4064], ["C", 0.0, 0.0, 0.4064], ["C", 0.1667, 0.3333, 0.4064], ["C", 0.3333, 0.6667, 0.4064], ["C", 0.3333, 0.1667, 0.4064], ["C", 0.5, 0.5, 0.4064], ["C", 0.6667, 0.8333, 0.4064], ["C", 0.5, 1.0, 0.4064], ["C", 0.6667, 0.3333, 0.4064], ["C", 0.8333, 0.6667, 0.4064], ["C", 0.8333, 0.1667, 0.4064], ["Si", 1.0, 0.5, 0.3663], ["Si", 0.1667, 0.8333, 0.3663], ["Si", 0.0, 0.0, 0.3663], ["Si", 0.1667, 0.3333, 0.3663], ["Si", 0.3333, 0.6667, 0.3663], ["Si", 0.3333, 0.1667, 0.3663], ["Si", 0.5, 0.5, 0.3663], ["Si", 0.6667, 0.8333, 0.3663], ["Si", 0.5, 1.0, 0.3663], ["Si", 0.6667, 0.3333, 0.3663], ["Si", 0.8333, 0.6667, 0.3663], ["Si", 0.8333, 0.1667, 0.3663], ["C", 0.1667, 0.6667, 0.353], ["C", 0.3333, 0.0, 0.353], ["C", 0.1667, 0.1667, 0.353], ["C", 0.3333, 0.5, 0.353], ["C", 0.5, 0.8333, 0.353], ["C", 0.5, 0.3333, 0.353], ["C", 0.6667, 0.6667, 0.353], ["C", 0.8333, 0.0, 0.353], ["C", 0.6667, 0.1667, 0.353], ["C", 0.8333, 0.5, 0.353], ["C", 0.0, 0.8333, 0.353], ["C", 0.0, 0.3333, 0.353], ["H", 0.1667, 0.6667, 0.3304], ["H", 0.3333, 0.0, 0.3304], ["H", 0.1667, 0.1667, 0.3304], ["H", 0.3333, 0.5, 0.3304], ["H", 0.5, 0.8333, 0.3304], ["H", 0.5, 0.3333, 0.3304], ["H", 0.6667, 0.6667, 0.3304], ["H", 0.8333, 0.0, 0.3304], ["H", 0.6667, 0.1667, 0.3304], ["H", 0.8333, 0.5, 0.3304], ["H", 0.0, 0.8333, 0.3304], ["H", 0.0, 0.3333, 0.3304], ["Si", 0.996, 0.4964, 0.9988], ["Si", 0.167, 0.8354, 0.0005], ["Si", 0.0023, 0.0017, 0.0023], ["Si", 0.1655, 0.3329, 0.0024], ["Si", 0.3333, 0.6639, 0.9994], ["Si", 0.3323, 0.1641, 0.0012], ["Si", 0.4941, 0.4969, 0.0002], ["Si", 0.6673, 0.8289, 0.9982], ["Si", 0.5025, 0.0026, 0.9974], ["Si", 0.6686, 0.3334, 0.0005], ["Si", 0.8349, 0.6713, 0.9995], ["Si", 0.8321, 0.1686, 0.0006], ["C", 0.1653, 0.6654, 0.0111], ["C", 0.3351, 0.9993, 0.0135], ["C", 0.1681, 0.168, 0.0147], ["C", 0.3324, 0.5002, 0.0149], ["C", 0.5013, 0.8328, 0.0112], ["C", 0.5, 0.3324, 0.0122], ["C", 0.6644, 0.6635, 0.0126], ["C", 0.8319, 0.9993, 0.012], ["C", 0.6663, 0.1669, 0.0139], ["C", 0.834, 0.5032, 0.0127], ["C", 0.0001, 0.8334, 0.0143], ["C", 0.9989, 0.3333, 0.0138], ["Si", 0.1661, 0.6661, 0.0525], ["Si", 0.334, 0.9998, 0.0531], ["Si", 0.1671, 0.1668, 0.054], ["Si", 0.3336, 0.5005, 0.0538], ["Si", 0.5004, 0.8333, 0.0521], ["Si", 0.5, 0.333, 0.053], ["Si", 0.6658, 0.6659, 0.0528], ["Si", 0.8324, 0.9997, 0.0529], ["Si", 0.6662, 0.1663, 0.0532], ["Si", 0.8337, 0.5009, 0.0529], ["Si", 1.0, 0.8329, 0.0536], ["Si", 0.9994, 0.3335, 0.0534], ["C", 0.1667, 0.5, 0.0664], ["C", 0.3333, 0.8333, 0.0664], ["C", 0.1667, 1.0, 0.0664], ["C", 0.3333, 0.3333, 0.0664], ["C", 0.5, 0.6667, 0.0664], ["C", 0.5, 0.1667, 0.0664], ["C", 0.6667, 0.5, 0.0664], ["C", 0.8333, 0.8333, 0.0664], ["C", 0.6667, 1.0, 0.0664], ["C", 0.8333, 0.3333, 0.0664], ["C", 0.0, 0.6667, 0.0664], ["C", 0.0, 0.1667, 0.0664], ["Si", 0.1667, 0.5, 0.1064], ["Si", 0.3333, 0.8333, 0.1064], ["Si", 0.1667, 1.0, 0.1064], ["Si", 0.3333, 0.3333, 0.1064], ["Si", 0.5, 0.6667, 0.1064], ["Si", 0.5, 0.1667, 0.1064], ["Si", 0.6667, 0.5, 0.1064], ["Si", 0.8333, 0.8333, 0.1064], ["Si", 0.6667, 1.0, 0.1064], ["Si", 0.8333, 0.3333, 0.1064], ["Si", 0.0, 0.6667, 0.1064], ["Si", 0.0, 0.1667, 0.1064], ["C", 0.1667, 0.6667, 0.1198], ["C", 0.3333, 0.0, 0.1198], ["C", 0.1667, 0.1667, 0.1198], ["C", 0.3333, 0.5, 0.1198], ["C", 0.5, 0.8333, 0.1198], ["C", 0.5, 0.3333, 0.1198], ["C", 0.6667, 0.6667, 0.1198], ["C", 0.8333, 0.0, 0.1198], ["C", 0.6667, 0.1667, 0.1198], ["C", 0.8333, 0.5, 0.1198], ["C", 0.0, 0.8333, 0.1198], ["C", 0.0, 0.3333, 0.1198], ["Si", 0.1667, 0.6667, 0.1597], ["Si", 0.3333, 0.0, 0.1597], ["Si", 0.1667, 0.1667, 0.1597], ["Si", 0.3333, 0.5, 0.1597], ["Si", 0.5, 0.8333, 0.1597], ["Si", 0.5, 0.3333, 0.1597], ["Si", 0.6667, 0.6667, 0.1597], ["Si", 0.8333, 0.0, 0.1597], ["Si", 0.6667, 0.1667, 0.1597], ["Si", 0.8333, 0.5, 0.1597], ["Si", 0.0, 0.8333, 0.1597], ["Si", 0.0, 0.3333, 0.1597], ["C", 1.0, 0.5, 0.1728], ["C", 0.1667, 0.8333, 0.1728], ["C", 0.0, 0.0, 0.1728], ["C", 0.1667, 0.3333, 0.1728], ["C", 0.3333, 0.6667, 0.1728], ["C", 0.3333, 0.1667, 0.1728], ["C", 0.5, 0.5, 0.1728], ["C", 0.6667, 0.8333, 0.1728], ["C", 0.5, 1.0, 0.1728], ["C", 0.6667, 0.3333, 0.1728], ["C", 0.8333, 0.6667, 0.1728], ["C", 0.8333, 0.1667, 0.1728], ["Si", 1.0, 0.5, 0.2129], ["Si", 0.1667, 0.8333, 0.2129], ["Si", 0.0, 0.0, 0.2129], ["Si", 0.1667, 0.3333, 0.2129], ["Si", 0.3333, 0.6667, 0.2129], ["Si", 0.3333, 0.1667, 0.2129], ["Si", 0.5, 0.5, 0.2129], ["Si", 0.6667, 0.8333, 0.2129], ["Si", 0.5, 1.0, 0.2129], ["Si", 0.6667, 0.3333, 0.2129], ["Si", 0.8333, 0.6667, 0.2129], ["Si", 0.8333, 0.1667, 0.2129], ["C", 0.1667, 0.6667, 0.2262], ["C", 0.3333, 0.0, 0.2262], ["C", 0.1667, 0.1667, 0.2262], ["C", 0.3333, 0.5, 0.2262], ["C", 0.5, 0.8333, 0.2262], ["C", 0.5, 0.3333, 0.2262], ["C", 0.6667, 0.6667, 0.2262], ["C", 0.8333, 0.0, 0.2262], ["C", 0.6667, 0.1667, 0.2262], ["C", 0.8333, 0.5, 0.2262], ["C", 0.0, 0.8333, 0.2262], ["C", 0.0, 0.3333, 0.2262], ["H", 0.1667, 0.6667, 0.2488], ["H", 0.3333, 0.0, 0.2488], ["H", 0.1667, 0.1667, 0.2488], ["H", 0.3333, 0.5, 0.2488], ["H", 0.5, 0.8333, 0.2488], ["H", 0.5, 0.3333, 0.2488], ["H", 0.6667, 0.6667, 0.2488], ["H", 0.8333, 0.0, 0.2488], ["H", 0.6667, 0.1667, 0.2488], ["H", 0.8333, 0.5, 0.2488], ["H", 0.0, 0.8333, 0.2488], ["H", 0.0, 0.3333, 0.2488], ["O", 0.1592, 0.8265, 0.6154], ["Sr", 0.7416, 0.5582, 0.6548], ["O", 0.2855, 0.2788, 0.8855], ["O", 0.2837, 0.4573, 0.9206], ["O", 0.9662, 0.4399, 0.7667], ["O", 0.4888, 0.0021, 0.7606], ["O", 0.8125, 0.6067, 0.8532], ["O", 0.6437, 0.3166, 0.6142], ["O", 0.2424, 0.3104, 0.7034], ["O", 0.0662, 0.8402, 0.8345], ["O", 0.753, 0.3796, 0.6874], ["O", 0.668, 0.6242, 0.9209], ["O", 0.5946, 0.1059, 0.7082], ["Si", 0.3161, 0.4841, 0.9536], ["O", 0.1602, 0.1351, 0.7493], ["Sr", 0.7706, 0.3431, 0.8591], ["O", 0.3225, 0.7609, 0.7395], ["O", 0.6856, 0.8642, 0.6138], ["Si", 0.5814, 0.3257, 0.7838], ["O", 0.0156, 0.2602, 0.7344], ["O", 0.4614, 0.4843, 0.9657], ["Sr", 0.6711, 0.9924, 0.9276], ["O", 0.061, 0.0866, 0.8236], ["O", 0.5013, 0.0266, 0.6145], ["Si", 0.8453, 0.9946, 0.6254], ["Si", 0.997, 0.6051, 0.7746], ["Si", 0.3674, 0.4632, 0.6897], ["O", 0.4144, 0.8245, 0.7961], ["O", 0.8262, 0.6755, 0.6134], ["O", 0.4773, 0.9915, 0.8989], ["O", 0.5242, 0.4846, 0.6879], ["Si", 0.0168, 0.0187, 0.9066], ["Si", 0.9554, 0.1436, 0.8103], ["O", 0.0156, 0.644, 0.6629], ["Si", 0.0666, 0.3682, 0.7621], ["O", 0.7348, 0.1446, 0.6621], ["O", 0.0752, 0.2869, 0.7905], ["Sr", 0.1194, 0.7865, 0.7107], ["O", 0.6149, 0.487, 0.7779], ["Si", 0.1316, 0.8002, 0.6496], ["O", 0.3125, 0.145, 0.9659], ["Si", 0.1822, 0.5806, 0.8615], ["O", 0.8316, 0.1878, 0.9658], ["Si", 0.1091, 0.0018, 0.8453], ["O", 0.5151, 0.6672, 0.7546], ["O", 0.985, 0.9961, 0.6118], ["Sr", 0.374, 0.4542, 0.797], ["Si", 0.445, 0.8496, 0.882], ["O", 0.8742, 0.1958, 0.8318], ["Si", 0.3694, 0.6348, 0.7397], ["O", 0.4739, 0.8837, 0.847], ["Si", 0.9583, 0.665, 0.8362], ["O", 0.3277, 0.6345, 0.9649], ["O", 0.027, 0.009, 0.968], ["Si", 0.3299, 0.4924, 0.6252], ["O", 0.3057, 0.4789, 0.6586], ["O", 0.2853, 0.6027, 0.834], ["O", 0.0402, 0.184, 0.9089], ["O", 0.6382, 0.2811, 0.8106], ["Si", 0.7617, 0.7483, 0.9418], ["O", 0.9694, 0.4698, 0.9641], ["O", 0.0148, 0.9761, 0.8741], ["O", 0.8459, 0.9589, 0.6585], ["Sr", 0.7386, 0.7561, 0.7851], ["Si", 0.3902, 0.2648, 0.8609], ["O", 0.0761, 0.9129, 0.6628], ["Si", 0.1821, 0.3351, 0.8974], ["O", 0.3425, 0.6459, 0.6144], ["O", 0.0132, 0.0483, 0.7022], ["O", 0.8546, 0.1452, 0.6137], ["O", 0.1336, 0.4228, 0.8757], ["O", 0.1548, 0.0136, 0.9212], ["Si", 0.1077, 0.1879, 0.7216], ["O", 0.8682, 0.9013, 0.9225], ["O", 0.6822, 0.8182, 0.9632], ["Sr", 0.512, 0.885, 0.6572], ["O", 0.5326, 0.288, 0.877], ["Si", 0.5303, 0.126, 0.7372], ["O", 0.5097, 0.1794, 0.661], ["O", 0.3569, 0.1686, 0.6141], ["O", 0.7823, 0.2878, 0.9187], ["O", 0.2359, 0.4903, 0.7558], ["Sr", 0.9719, 0.3863, 0.6562], ["Si", 0.8252, 0.3275, 0.9508], ["Sr", 0.4976, 0.1942, 0.9244], ["O", 0.1649, 0.8582, 0.9658], ["O", 0.3605, 0.5953, 0.7061], ["Si", 0.6566, 0.2111, 0.68], ["O", 0.1849, 0.3534, 0.6126], ["Si", 0.9419, 0.914, 0.6793], ["O", 0.3814, 0.1275, 0.7289], ["Sr", 0.6045, 0.6094, 0.8724], ["O", 0.6344, 0.2798, 0.7533], ["O", 0.8476, 0.7608, 0.6944], ["Sr", 0.7005, 0.5245, 0.7257], ["Sr", 0.6441, 0.0625, 0.8054], ["O", 0.2821, 0.8486, 0.6659], ["O", 0.1768, 0.3447, 0.9679], ["O", 0.0368, 0.5774, 0.8501], ["Si", 0.3197, 0.8424, 0.7701], ["O", 0.9148, 0.6083, 0.8034], ["O", 0.9402, 0.6592, 0.7484], ["Si", 0.5, 0.1725, 0.6272], ["O", 0.1664, 0.6977, 0.7818], ["O", 0.2828, 0.0971, 0.8495], ["Si", 0.4335, 0.752, 0.8248], ["O", 0.5126, 0.0145, 0.9639], ["O", 0.2725, 0.7154, 0.8824], ["Si", 0.1631, 0.0008, 0.9548], ["O", 0.477, 0.496, 0.6139], ["O", 0.3961, 0.224, 0.7812], ["O", 0.428, 0.3934, 0.8396], ["O", 0.5521, 0.7939, 0.8918], ["O", 0.2315, 0.9388, 0.7668], ["O", 0.9849, 0.4798, 0.6134], ["O", 0.6852, 0.3335, 0.9657], ["Si", 0.2894, 0.1063, 0.7581], ["O", 0.5562, 0.7102, 0.8204], ["O", 0.8428, 0.6978, 0.9652], ["O", 0.8373, 0.0168, 0.7902]]}, "definitions": "The barrier for holes is the channel's valence edge less the insulator's, and that for electrons is the insulator's conduction edge less the channel's. By our own rule, the glass's valence edge passes over one filled level for every 20 anions, which in oxides usually puts it 0.2 to 0.7 eV under the highest, and with nitrogen can put it further. Its conduction edge passes over up to as many empty levels that are spread over fewer than ten atoms.", "run_times": ["r²SCAN and HSE06 on the channel's crystal (8 atoms): 8 s on 16 vCPUs (Intel Xeon).", "melt, quench and vibrations of the glass with PET-MAD, 6 runs (108 atoms): 1,005 to 2,732 s each on 4 vCPUs (AMD EPYC, Intel Xeon).", "r²SCAN relaxation of the glass in the DFT code, 6 runs (108 atoms): 101 to 425 s each on 16 vCPUs (AMD EPYC, Intel Xeon).", "levels of the glass in the DFT code, once with HSE06 and twice with dielectric-dependent PBE0, 6 runs (108 atoms): 180 to 678 s each on 16 vCPUs (AMD EPYC, Intel Xeon).", "melt and quench of the insulator on the channel with PET-MAD, 10 runs (288 atoms): 872 to 1,787 s each on 16 vCPUs (AMD EPYC, Intel Xeon).", "r²SCAN relaxation of the stack in the DFT code, 10 runs (384 atoms): 221 to 599 s each on 16 vCPUs (AMD EPYC, Intel Xeon)."]}